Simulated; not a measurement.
{"material": "amorphous Si₂₃As₁₇Te₆₀", "nominal_atomic_percent": {"As": 17.0, "Si": 23.0, "Te": 60.0}, "how_its_cells_were_made": "A learned potential (a NEP) cooled 6 melts of about 100 atoms (starting temperature 1200 K) at 0.7 K/ps, under 0.3 GPa, and another, PET-MAD, annealed them. VASP, in r²SCAN+rVV10 without spin, then relaxed each glass's atoms and volume at 0 K. The melts were cooled under a load, which was chosen to bring six trial glasses near their measured densities. So fast a quench leaves more disorder than a real glass has, and the composition may really crystallise or unmix.", "cell": "Number 5 of 6. One cell's values scatter about the glass's.", "atoms_in_the_cell": {"As": 16, "Si": 22, "Te": 58}, "structure": {"method": "A learned potential's quench, last relaxed in r²SCAN+rVV10 by our DFT code.", "cubic_cell_side_angstrom": 14.884, "positions_angstrom": {"As": [[8.27, 1.59, 12.88], [7.88, 13.5, 6.57], [4.42, 2.96, 8.56], [12.17, 9.62, 12.58], [13.14, 3.86, 5.1], [11.8, 2.04, 3.94], [13.96, 0.96, 3.26], [7.08, 5.62, 6.85], [8.98, 0.46, 5.36], [5.89, 14.35, 7.77], [8.35, 11.9, 9.31], [6.34, 5.7, 1.17], [10.09, 14.05, 3.56], [8.37, 2.72, 7.87], [13.02, 11.02, 10.66], [1.47, 8.54, 14.85]], "Si": [[1.17, 10.45, 8.45], [12.23, 10.37, 2.32], [14.63, 3.59, 12.12], [7.34, 14.07, 9.62], [3.49, 7.91, 1.12], [2.16, 14.54, 13.74], [7.41, 1.57, 3.97], [7.72, 2.34, 0.23], [14.49, 0.55, 5.58], [4.84, 5.09, 7.56], [6.17, 1.8, 7.47], [7.94, 3.99, 9.9], [0.03, 8.46, 1.91], [8.76, 12.03, 3.32], [2.24, 7.1, 7.12], [1.36, 6.13, 14.53], [14.33, 2.71, 8.62], [9.26, 3.66, 1.4], [1.74, 2.82, 13.05], [10.12, 12.86, 12.5], [2.09, 11.35, 11.49], [11.03, 11.22, 13.9]], "Te": [[5.56, 3.53, 14.72], [9.42, 3.86, 11.95], [2.97, 5.1, 12.9], [5.21, 2.03, 5.1], [6.6, 8.32, 3.47], [14.59, 10.56, 3.37], [3.41, 5.51, 5.52], [11.64, 2.94, 1.36], [12.86, 1.83, 11.9], [5.96, 10.79, 8.79], [4.07, 9.47, 2.99], [2.62, 9.55, 6.57], [7.67, 11.69, 1.05], [9.94, 8.97, 11.41], [9.36, 0.69, 9.23], [13.94, 5.26, 13.95], [8.86, 6.0, 0.52], [3.95, 13.54, 0.3], [9.23, 9.73, 0.01], [0.95, 13.27, 5.76], [0.71, 4.52, 9.93], [3.23, 1.08, 11.93], [0.98, 1.47, 0.19], [8.12, 6.41, 9.14], [2.35, 12.55, 9.29], [14.65, 6.55, 7.66], [11.81, 9.48, 8.98], [5.67, 3.42, 10.81], [1.04, 2.33, 6.69], [1.07, 9.16, 10.66], [6.69, 8.16, 6.2], [5.36, 9.22, 10.94], [11.54, 13.23, 10.51], [12.26, 0.29, 6.74], [0.08, 3.37, 3.02], [12.06, 3.42, 7.99], [6.65, 12.17, 4.68], [0.52, 12.71, 12.98], [13.29, 7.81, 5.36], [5.48, 7.66, 14.46], [10.22, 9.98, 3.85], [4.19, 10.86, 12.85], [14.57, 0.68, 10.08], [7.98, 11.54, 11.91], [3.69, 6.65, 9.14], [11.69, 12.81, 5.28], [2.77, 13.81, 3.79], [2.67, 5.54, 1.82], [6.21, 13.93, 11.86], [7.21, 0.37, 1.77], [13.8, 10.89, 7.41], [10.03, 14.88, 13.99], [12.22, 12.43, 0.88], [11.46, 5.83, 4.65], [1.79, 12.3, 1.62], [12.53, 8.17, 1.12], [8.35, 3.91, 3.73], [0.61, 6.7, 3.66]]}}, "density": {"method": "The volume that VASP's r²SCAN+rVV10 gave after the learned potential's quench.", "known_error": "It was about 4% under the measured density in 32 chalcogenide glasses and films.", "g_per_cm3": 4.64}, "thermal_conductivity": {"method": "Calculated by the harmonic theory of Allen and Feldman, in r²SCAN+rVV10 without spin, by our plane-wave PAW DFT code. That relaxed the cell's atoms again at its volume, to 0.003 eV/Å, and found its force constants by perturbation theory, at 300 eV and Γ. They were interpolated to 4×4×4 wavevectors, with the long-ranged forces of the Born charges. A mode's diffusivity sums its couplings to the others by the heat flux, and we gave that sum's delta function a Gaussian's standard deviation of 0.36 meV, which is four spacings of the lower half of the modes. The modes have Bose–Einstein statistics, and the structure is frozen at every temperature. Anharmonicity, the long free paths of sound waves, any electrons' heat and a film's interfaces are left out.", "known_error": "It usually reads low, and it failed its check on changes. For about 35 chalcogenide glasses and films at room temperature, it gave a median of about 0.75 of the measured value, and 0.6 to 1.15 for eight in ten. Most bulk selenides read about 0.7, as did Ge₂Sb₂Te₅, the best-measured film, while one laboratory's films and two Te-rich glasses mostly read high. It followed the changes among bulk Ge–Ga–Se glasses, but among like tellurides it did worse than assuming none. Other temperatures are unchecked, and many such glasses soften or crystallise below 600 K.", "at_300_k_w_per_m_k": 0.117, "along_x_y_and_z_at_300_k_w_per_m_k": [0.0977, 0.124, 0.129], "by_temperature_w_per_m_k": {"100 K": 0.108, "150 K": 0.113, "200 K": 0.115, "250 K": 0.116, "300 K": 0.117, "400 K": 0.118, "500 K": 0.118, "600 K": 0.118}}, "dielectric_response": {"method": "Perturbation theory in r²SCAN+rVV10 by our DFT code, on one shifted k-point, with the ions' part from the harmonic modes at Γ. One soft mode can dominate that part in a cell.", "known_error": "These weren't checked against measurements, and defect levels in a quenched cell's gap can inflate them. In 99 chalcogenide cells the electronic constant was a median 6% above that of a method in VASP, and the static one 9%.", "electronic_dielectric_constant": 10.3, "static_dielectric_constant": 15.6, "mean_born_charges_e": {"As": 0.36, "Si": 1.75, "Te": -0.76}}, "run_times": ["r²SCAN+rVV10 relaxation, perturbation theory with a field and Allen–Feldman sums in our DFT code (96 atoms): 1,075 s on 16 vCPUs (AMD EPYC)."]}